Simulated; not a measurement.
{"material": "amorphous Zr₀.₈B₀.₂O₁.₆₃N₀.₁₈ on monolayer MoS₂", "family": "amorphous insulators on monolayer channels", "design": {"channel": "MoS2", "host": "Zr", "guest": "B", "share": 0.2, "nitrogen": 0.1}, "what": "one cell of amorphous Zr₀.₈B₀.₂O₁.₆₃N₀.₁₈", "formula": "Zr30B7N7O60", "method": "Quenched from the melt with the learned potential PET-MAD, which also gave the vibrations, and relaxed with its cell in r²SCAN (our DFT code). The gap with vibrations is from one snapshot, so its difference from the gap at rest is noisy. A gap is at Γ. It passes over one filled level for every 20 anions, and up to as many empty ones that are spread over fewer than ten atoms. The optical permittivity is from r²SCAN in VASP.", "check_against_measurements": {"summary": "This method failed its check, against 20 barriers for holes by photoemission on MoS₂ and WS₂ of one or more layers. A change of insulator was 1.31 eV off (root mean square), where 0.5 was allowed and predicting no change gives 1.28. The values were 1.0 eV off, and the worst, one each of TiO₂ and ZnO, 2.5 eV. Three changes of channel on silica were 0.95 eV off, against 0.57. Six conduction edges by internal photoemission were from 0.4 eV too low to 1.4 eV too high. These figures are from before hydrogen was tethered to the anions in the melt. The channel's gap, which the barrier for electrons subtracts, is unchecked, as are the density, the permittivity and the bonds.", "properties": {}}, "caveats": ["By our own rule, a cell is partly crystallised if its cations' strongest Bragg peak is over half a perfect crystal's. Glassy ones have 0.15 to 0.4 of it, and some lie between.", "The hybrid's gaps of these glasses can miss those of real films by about 2 eV either way. Silica's is 9.9 eV against a measured 8.9 (Afanas'ev and Stesmans, 2000)."], "quench_ps": 13.8, "partly_crystallised": false, "density_g_cm3": 4.583, "optical_permittivity_zz": 4.141, "gap_ev": {"r2scan": 3.676, "hse06": 4.585, "dielectric_dependent_pbe0": 5.272, "dielectric_dependent_pbe0_with_vibrations": 4.883}, "cations": {"B": {"anions_around": 3.0, "median_bond_angstrom": 1.38}, "Zr": {"anions_around": 6.133, "median_bond_angstrom": 2.122}}, "largest_force_left_ev_angstrom": 0.02, "structure_from_learned_potential": {"lattice_angstrom": [[11.21, 0.0, 0.0], [0.0, 11.21, 0.0], [0.0, 0.0, 11.21]], "sites_fractional": [["B", 0.3304, 0.1792, 0.222], ["Zr", 0.1879, 0.6927, 0.2568], ["O", 0.463, 0.9457, 0.0296], ["O", 0.7748, 0.4202, 0.1344], ["O", 0.625, 0.3258, 0.9496], ["O", 0.5105, 0.1166, 0.518], ["N", 0.8976, 0.4904, 0.8223], ["Zr", 0.6426, 0.6508, 0.3559], ["O", 0.5967, 0.3067, 0.2384], ["Zr", 0.4284, 0.645, 0.0986], ["B", 0.9662, 0.972, 0.5938], ["O", 0.1702, 0.951, 0.051], ["Zr", 0.1817, 0.1778, 0.7785], ["Zr", 0.5954, 0.4331, 0.1032], ["B", 0.7104, 0.2343, 0.9671], ["Zr", 0.7922, 0.0389, 0.1336], ["O", 0.6988, 0.2063, 0.4249], ["O", 0.8476, 0.1885, 0.216], ["O", 0.5022, 0.2952, 0.7024], ["O", 0.8952, 0.6105, 0.0369], ["O", 0.646, 0.5583, 0.7071], ["Zr", 0.2121, 0.4164, 0.0194], ["Zr", 0.9089, 0.8153, 0.3487], ["O", 0.0409, 0.6902, 0.4098], ["Zr", 0.9081, 0.6784, 0.8452], ["O", 0.7421, 0.7214, 0.8784], ["O", 0.2604, 0.5737, 0.1372], ["Zr", 0.7778, 0.4706, 0.6073], ["O", 0.8251, 0.8745, 0.1961], ["O", 0.2982, 0.6164, 0.3911], ["O", 0.7971, 0.2995, 0.6589], ["O", 0.5624, 0.8507, 0.8075], ["O", 0.0806, 0.846, 0.2184], ["O", 0.5888, 0.7724, 0.1497], ["Zr", 0.5645, 0.6779, 0.8271], ["O", 0.9707, 0.9147, 0.4838], ["Zr", 0.7433, 0.7542, 0.0637], ["Zr", 0.1047, 0.7583, 0.5947], ["O", 0.1851, 0.7776, 0.7698], ["O", 0.9804, 0.813, 0.9351], ["N", 0.0522, 0.347, 0.0741], ["N", 0.8319, 0.246, 0.9358], ["Zr", 0.4125, 0.753, 0.5077], ["Zr", 0.4898, 0.4796, 0.6235], ["O", 0.5176, 0.7871, 0.3609], ["O", 0.3997, 0.6873, 0.9259], ["O", 0.0341, 0.2903, 0.7433], ["Zr", 0.1069, 0.92, 0.8612], ["O", 0.6027, 0.5992, 0.0034], ["O", 0.6368, 0.0241, 0.242], ["O", 0.9549, 0.6764, 0.6745], ["O", 0.4099, 0.4811, 0.7905], ["O", 0.1651, 0.4494, 0.4065], ["Zr", 0.4472, 0.3175, 0.8757], ["O", 0.0003, 0.0343, 0.1492], ["Zr", 0.4833, 0.9095, 0.214], ["Zr", 0.5482, 0.1572, 0.3314], ["O", 0.0417, 0.9171, 0.6757], ["N", 0.2573, 0.0236, 0.8387], ["O", 0.3467, 0.4378, 0.5042], ["Zr", 0.9686, 0.5145, 0.3922], ["O", 0.4638, 0.9143, 0.5688], ["N", 0.1572, 0.5154, 0.8797], ["Zr", 0.593, 0.0001, 0.8942], ["O", 0.179, 0.5869, 0.6394], ["O", 0.2414, 0.2103, 0.613], ["O", 0.6709, 0.1339, 0.0247], ["O", 0.4312, 0.0006, 0.3727], ["O", 0.9545, 0.3593, 0.3083], ["B", 0.0844, 0.9423, 0.1386], ["Zr", 0.6375, 0.2121, 0.6169], ["Zr", 0.2781, 0.6249, 0.7945], ["Zr", 0.771, 0.3336, 0.3117], ["O", 0.4197, 0.4313, 0.0355], ["O", 0.7656, 0.7631, 0.4266], ["O", 0.7302, 0.9226, 0.9967], ["O", 0.4225, 0.1122, 0.176], ["N", 0.2725, 0.2656, 0.9139], ["O", 0.0335, 0.5891, 0.2041], ["O", 0.2436, 0.8094, 0.4971], ["O", 0.6245, 0.3867, 0.5471], ["O", 0.539, 0.6031, 0.4882], ["Zr", 0.8843, 0.1769, 0.769], ["B", 0.2703, 0.5079, 0.437], ["B", 0.4644, 0.0039, 0.4924], ["Zr", 0.2318, 0.2764, 0.4551], ["O", 0.3598, 0.2355, 0.3289], ["O", 0.9625, 0.4612, 0.5621], ["O", 0.6906, 0.1079, 0.7611], ["O", 0.4275, 0.6695, 0.6743], ["N", 0.7831, 0.4976, 0.4127], ["O", 0.8356, 0.658, 0.2285], ["Zr", 0.9003, 0.4074, 0.9932], ["B", 0.926, 0.6177, 0.1555], ["O", 0.4722, 0.1365, 0.8972], ["O", 0.5391, 0.5555, 0.2257], ["Zr", 0.035, 0.2177, 0.2078], ["O", 0.0252, 0.0829, 0.8405], ["Zr", 0.3244, 0.0722, 0.995], ["Zr", 0.0481, 0.4698, 0.726], ["O", 0.8991, 0.0659, 0.6218], ["O", 0.1104, 0.1918, 0.3685], ["O", 0.3402, 0.7819, 0.1942], ["O", 0.2297, 0.1877, 0.1561]]}, "structure_after_r2scan": {"lattice_angstrom": [[11.083, -0.151, 0.056], [-0.151, 11.553, 0.139], [0.056, 0.139, 10.956]], "sites_fractional": [["B", 0.3251, 0.2142, 0.2399], ["Zr", 0.1937, 0.6881, 0.2515], ["O", 0.4616, 0.9533, 0.0289], ["O", 0.7724, 0.4093, 0.1156], ["O", 0.617, 0.3259, 0.9266], ["O", 0.5178, 0.1057, 0.5197], ["N", 0.9036, 0.4814, 0.8035], ["Zr", 0.6496, 0.643, 0.3455], ["O", 0.5919, 0.3048, 0.2312], ["Zr", 0.4367, 0.652, 0.0948], ["B", 0.9698, 0.9663, 0.5942], ["O", 0.1774, 0.944, 0.047], ["Zr", 0.1532, 0.1708, 0.7983], ["Zr", 0.5877, 0.4287, 0.0899], ["B", 0.682, 0.2295, 0.9635], ["Zr", 0.773, 0.0763, 0.1128], ["O", 0.6917, 0.2194, 0.4219], ["O", 0.855, 0.1868, 0.2235], ["O", 0.4885, 0.2976, 0.6816], ["O", 0.9359, 0.5721, 0.0179], ["O", 0.6505, 0.5597, 0.7172], ["Zr", 0.2143, 0.3995, 0.04], ["Zr", 0.9193, 0.8341, 0.3268], ["O", 0.0438, 0.6937, 0.4074], ["Zr", 0.9268, 0.6632, 0.8407], ["O", 0.7552, 0.708, 0.8871], ["O", 0.2716, 0.5711, 0.1358], ["Zr", 0.8002, 0.4766, 0.6423], ["O", 0.8444, 0.9232, 0.1806], ["O", 0.3029, 0.6289, 0.3936], ["O", 0.7994, 0.2929, 0.6769], ["O", 0.5715, 0.8465, 0.813], ["O", 0.0958, 0.8428, 0.2215], ["O", 0.6046, 0.7794, 0.1256], ["Zr", 0.5691, 0.6768, 0.8274], ["O", 0.969, 0.9145, 0.4811], ["Zr", 0.7841, 0.8045, 0.04], ["Zr", 0.0847, 0.7445, 0.592], ["O", 0.122, 0.7355, 0.8024], ["O", 0.9525, 0.8113, 0.9562], ["N", 0.0455, 0.3315, 0.0771], ["N", 0.8091, 0.2171, 0.9576], ["Zr", 0.4189, 0.7491, 0.5125], ["Zr", 0.5019, 0.482, 0.6245], ["O", 0.5191, 0.779, 0.3511], ["O", 0.3903, 0.6891, 0.9206], ["O", 0.0033, 0.2793, 0.8118], ["Zr", 0.0956, 0.9094, 0.8666], ["O", 0.5758, 0.579, 0.986], ["O", 0.6286, 0.0338, 0.2312], ["O", 0.9155, 0.6686, 0.6572], ["O", 0.4023, 0.4715, 0.7879], ["O", 0.1744, 0.4591, 0.401], ["Zr", 0.4316, 0.3076, 0.8652], ["O", 0.0736, 0.0494, 0.1961], ["Zr", 0.4973, 0.8978, 0.2126], ["Zr", 0.5422, 0.1568, 0.3279], ["O", 0.0331, 0.9001, 0.6797], ["N", 0.2381, 0.0192, 0.8261], ["O", 0.3557, 0.453, 0.503], ["Zr", 0.9691, 0.5185, 0.3884], ["O", 0.48, 0.904, 0.5664], ["N", 0.1665, 0.485, 0.8781], ["Zr", 0.5835, 0.0011, 0.8791], ["O", 0.1676, 0.5802, 0.6429], ["O", 0.1879, 0.2893, 0.6503], ["O", 0.6201, 0.1404, 0.0236], ["O", 0.4395, 0.9921, 0.3693], ["O", 0.9562, 0.3615, 0.3177], ["B", 0.1148, 0.9477, 0.1561], ["Zr", 0.6377, 0.2267, 0.6077], ["Zr", 0.2707, 0.6136, 0.7979], ["Zr", 0.772, 0.3429, 0.2998], ["O", 0.4137, 0.3938, 0.0349], ["O", 0.7718, 0.7663, 0.3886], ["O", 0.7454, 0.9621, 0.9652], ["O", 0.3823, 0.1358, 0.172], ["N", 0.2602, 0.2401, 0.9308], ["O", 0.0409, 0.5833, 0.205], ["O", 0.2474, 0.7972, 0.5396], ["O", 0.6482, 0.4012, 0.5564], ["O", 0.5493, 0.6086, 0.49], ["Zr", 0.8628, 0.1534, 0.7799], ["B", 0.2784, 0.5185, 0.4353], ["B", 0.4763, 0.9956, 0.4911], ["Zr", 0.2312, 0.2973, 0.4708], ["O", 0.3687, 0.2308, 0.3596], ["O", 0.9691, 0.4541, 0.562], ["O", 0.6819, 0.1035, 0.7477], ["O", 0.4312, 0.662, 0.6797], ["N", 0.7863, 0.5103, 0.3775], ["O", 0.8697, 0.6971, 0.1751], ["Zr", 0.9076, 0.3817, 0.9761], ["B", 0.9475, 0.6167, 0.1303], ["O", 0.4567, 0.1274, 0.8637], ["O", 0.5429, 0.5528, 0.2165], ["Zr", 0.0408, 0.2213, 0.2332], ["O", 0.0038, 0.0604, 0.8604], ["Zr", 0.3248, 0.0643, 0.987], ["Zr", 0.0705, 0.4323, 0.7221], ["O", 0.9188, 0.0656, 0.625], ["O", 0.1075, 0.2037, 0.4075], ["O", 0.3437, 0.7819, 0.1867], ["O", 0.2319, 0.2801, 0.2046]]}, "run_times": ["r²SCAN and HSE06 on the channel in our DFT code, 2 runs (3 to 12 atoms): 8 to 30 s each on 16 vCPUs (AMD EPYC, Intel Xeon).", "melt, quench and vibrations of the glass with PET-MAD, 6 runs (104 atoms): 1,571 to 3,755 s each on 4 vCPUs (AMD EPYC).", "r²SCAN relaxation of the glass in our DFT code, 6 runs (104 atoms): 183 to 572 s each on 16 vCPUs (AMD EPYC).", "levels of the glass in our DFT code, once with HSE06 and twice with dielectric-dependent PBE0, 6 runs (104 atoms): 199 to 357 s each on 16 vCPUs (AMD EPYC, Intel Xeon).", "melt and quench of the film with PET-MAD, 16 runs (127 atoms): 1,242 to 2,470 s each on 4 vCPUs (AMD EPYC, Intel Xeon).", "relaxation of the sheet on the film with PET-MAD and D3, 16 runs (163 atoms): 419 to 796 s each on 4 vCPUs (AMD EPYC).", "r²SCAN+rVV10 relaxation of the stack in our DFT code, 16 runs (163 atoms): 75 to 118 s each on 16 vCPUs (AMD EPYC, Intel Xeon)."]}